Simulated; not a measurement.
{"formula": "ScIr3B3", "space_group": "P6_3/m", "property": "orbital make-up of the electronic states", "method": {"name": "r²SCAN, with Löwdin's projections of the states", "program": "our DFT code", "known_error": "In our tests on 61 crystals, our DFT code and VASP agreed within 0.05 eV on a centre and 1 point on a share nine times in ten, but another choice of orbitals often changes a share by 10 to 60% of itself, and typically moves a centre by 0.1 eV, or by 0.3 for an early metal's d and 0.7 for a metal's p."}, "notes": ["Our DFT code projects the states on free atoms' orbitals, made orthogonal by Löwdin's method, and our own script averages over energy, so counts and shares are approximate.", "A shell's centre is the mean energy of the middle 80% of its filled states, over all its element's atoms, and its marks are the means around their 10% and 90% points. Its count includes its share of the bonds, so a formally empty shell has one too.", "Energies are from the Fermi level, and states are counted down to −12 eV, or −17 for Sc 3d and B 2p. A shell may have gaps between its marks, so its centre is a mean and needn't be a level. Weight in a distant band can pull a mark far out, and the centre too.", "Densities of states are of both spins, and are converged to about 5%, except beside narrow peaks and in dips. Those at the Fermi level are averaged over about 0.1 eV, so beside a steep edge they take in its tail.", "The rest of the states lies in shells that aren't named, such as most elements' outer s, or in no orbital, as between the atoms. Most metals' empty p shells aren't projected on, so their neighbours' counts and shares take in part of that weight.", "The d shell of Sc is wide enough to take in part of the neighbours' states, so its weight in the filled states and at the Fermi level can be too high.", "These states are calculated without spin–orbit coupling, which would split Ir 5d."], "values": {"filled_shells": {"Sc 3d": {"electrons_per_atom": 1.9, "centre_eV": -3.58, "lower_mark_eV": -8.7, "upper_mark_eV": -0.6}, "Ir 5d": {"electrons_per_atom": 7.9, "centre_eV": -3.65, "lower_mark_eV": -6.9, "upper_mark_eV": -1.3}, "B 2p": {"electrons_per_atom": 2.5, "centre_eV": -5.04, "lower_mark_eV": -8.4, "upper_mark_eV": -1.4}}, "states_at_the_fermi_level_per_eV_per_atom": 0.36, "mean_states_per_eV_per_atom_in_ranges_from_the_fermi_level": {"−1.5 to 0 eV": 0.41, "−0.3 to 0 eV": 0.42, "0 to 0.3 eV": 0.38, "0 to 1.5 eV": 0.29}, "shares_at_the_fermi_level_percent": {"Ir 5d": 49, "B 2p": 26, "Sc 3d": 14, "the rest": 12}, "states_at_the_fermi_level_per_eV_per_atom_of_its_element": {"Sc 3d": 0.34, "Ir 5d": 0.41, "B 2p": 0.21}}, "structure": {"cell": {"a": 7.432, "c": 3.562}, "sites": [["Sc", "2c", "1/3", "2/3", 0.25], ["Ir", "6h", 0.3301, 0.0688, 0.25], ["B", "6h", 0.4451, 0.3926, 0.25]], "relaxed_in": "r²SCAN", "starting_structure": "a calculated one from the Alexandria database"}, "ground_state": {"method": "r²SCAN", "program": "our DFT code", "energy_above_hull_meV_per_atom": 103, "magnetic_order": "none"}, "notes_on_the_results": {"notes": ["Within 1.5 eV of the Fermi level the density of states, per eV and atom and averaged over about 0.1 eV, is highest (0.52) at −1.25 eV. Within 1.5 eV of the Fermi level it is lowest (0.14) at +1.20 eV."]}, "run_times": {"this_property": ["Our DFT code, r²SCAN single point with density of states (14 atoms, 360 k-points, 1,800-point k-mesh for the density of states): 21 s on 16 vCPUs (AMD EPYC)."]}}